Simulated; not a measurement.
{"formula": "HfZrBi4", "space_group": "I422", "property": "optical response and colour of a metal", "method": {"name": "r²SCAN+rVV10", "program": "dft", "known_error": "In our tests on 21 metals, its reflectance near 633 nm missed the measured one by 4 percentage points in the median, but by 19 to 28 in copper, TiN and AuAl₂, and in an earlier test by 38 in VN."}, "notes": ["The spectrum is that of independent particles, without local fields or spin–orbit coupling. The free electrons' damping isn't calculated, but taken as 0.1 eV. The transitions between bands are smeared by 0.1 eV, and their lifetimes, which would smooth peaks and dips, are left out.", "A reflectance is a flat surface's at normal incidence, and the colour is that of its mirror reflection in daylight. They and ε are means over polarisations. The film is free-standing and has that mean ε, and the sunlight is AM1.5G. The sphere is far smaller than the wavelength, and a value for a range is a mean over photon energy. The dip is the lowest clear local minimum from 390 to 750 nm, and its place is only rough.", "The lowest plasmon is taken as the first energy at which ε₁ rises through zero with an ε₂ under 2, or under 5 if that zero is sharp. The strongest peak of energy loss can lie far higher. Over 8 eV ε₁ often grazes zero, so the plasmon can be many eV wide, and another zero could have counted. Its energy hasn't been tested against measurement."], "values": {"unscreened_plasma_energy_of_free_electrons_eV": 2.26, "least_unscreened_plasma_energy_over_polarisations_eV": 2.0, "polarisation_of_plasmon_and_onset": "along c", "lowest_plasmon_eV": 16.81, "interband_onset_eV": null, "reflectance_percent": {"450 nm": 56, "550 nm": 58, "633 nm": 57, "650 nm": 56}, "permittivity_at_633_nm": {"ε1": 13, "ε2": 30}, "dip_in_reflectance": {"wavelength_nm": 740, "reflectance_percent": 54}, "interband_ε2": {"0.5 eV": 41, "0.75 eV": 40, "1 eV": 33, "1.25 eV": 35, "1.5 eV": 29, "2 eV": 31, "3 eV": 22, "5 eV": 10}, "colour_CIELAB": {"L*": 80, "a*": 0, "b*": 2, "C*": 2}, "sunlight_absorbed_by_an_opaque_piece_percent": 43, "daylight_through_a_10_nm_film_percent": 14, "width_of_hyperbolic_range_eV": 0.0, "absorption_of_a_small_sphere_in_water_um2_per_um3": {"400 to 700 nm": 9.4, "700 to 1350 nm": 3.3}, "mean_interband_ε2_from_800_to_2500_nm": 36}, "structure": {"cell": {"a": 7.096, "c": 6.217}, "sites": [["Hf", "2a", 0, 0, 0], ["Zr", "2b", 0, 0, 0.5], ["Bi", "8j", 0.152, 0.652, 0.25]], "relaxed_in": "r²SCAN+rVV10", "starting_structure": "a calculated one from the Open Quantum Materials Database"}, "ground_state": {"method": "r²SCAN+rVV10", "program": "dft", "energy_above_hull_meV_per_atom": 3, "magnetic_order": "none"}, "notes_on_the_results": {"notes": ["The free electrons' plasma energy is 2.26 eV (2.0 across c and 2.7 along c). The plasmon is given for light polarised along c, where the crystal conducts best. That polarisation's ε₁ first rises through zero at 0.37 eV, but with an ε₂ of 80 that is too damped to count as a plasmon. The lowest zero that is sharp, or has little loss, is the plasmon at 16.81 eV.", "Up to 8 eV, the mean ε₂ of the transitions between bands has a local peak of 32 at 2.1 eV. For light polarised along c, the ε₂ of the transitions between bands is already over 1 at 0.3 eV, the lowest energy that is looked at, so no onset is given. A clear window, in which it stays under 1 just above the plasmon, is looked for only where the plasmon lies under 5 eV.", "At 633 nm, depending on the polarisation, it reflects 56% across c and 58% along c, a contrast of 2 points.", "The absorption of a small sphere of it in water has no strong, clear peak between 0.5 and 5 eV, but rises to 49 μm² per μm³ by 5 eV. The sphere's plasmon needs ε₁ near −3.5 and a small ε₂.", "From 2.11 eV to 2.80 eV, ε₁ is negative for one polarisation and positive for another, and that is the widest of several such stretches. But to count as hyperbolic it has to be larger in size than ε₂ in both, and no such range is 0.05 eV wide. Within that stretch it comes nearest at 2.36 eV, where ε is 5.2 + 28i across c and −2.6 + 23i along c.", "The remaining notes are on the crystal's structure and ground state.", "Spin–orbit coupling takes the ground state's density of states at the Fermi level from 0.23 to 0.41 per eV per atom."]}, "run_times": {"this_property": ["r²SCAN+rVV10 single point with independent-particle optics (6 atoms, 360 k-points, 104 bands, k·p interpolation between the k-points): 77 s on 4 vCPUs (AMD EPYC)."]}}